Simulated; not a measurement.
{"formula": "Ni9IrGe2", "space_group": "P4/mmm", "property": "plasma frequency and Fermi velocity", "method": {"name": "r²SCAN", "program": "The DFT code and BoltzTraP2 26.3.1", "known_error": "In our tests on 28 metals, its plasma frequencies missed the measured ones by 13% in the median and were mostly too high, most of all in the magnets Fe and FeSn, at 1.7 and 2.6 times the measured."}, "notes": ["BoltzTraP2 interpolated the bands from 2356 irreducible k-points. The sums over the Fermi surface are at 300 K, without spin–orbit coupling. The plasma frequency is Drude's, unscreened. All electrons are taken to have one mean free path λ, which isn't calculated. Correlations that make electrons heavier are left out.", "These are the figures of the magnetic order that is given, and can change much with that order.", "The remaining notes are on the crystal's structure and ground state.", "The magnetic orders were compared without spin–orbit coupling, which is strong on Ir, and can change which is lowest.", "r²SCAN can give a metal moments that are too large, or that the real one lacks, and can choose the wrong order."], "values": {"plasma_frequency_eV": 3.48, "rms_fermi_velocity_1e5_m_per_s": 2.46, "resistivity_times_mean_free_path_1e-16_ohm_m2": 13.0, "lowest_plasma_frequency_eV": 2.92, "highest_plasma_frequency_eV": 3.72, "resistivity_times_mean_free_path_along_best_axis_1e-16_ohm_m2": 11.0, "resistivity_times_mean_free_path_along_worst_axis_1e-16_ohm_m2": 20.4, "spin_polarisation_of_current_percent": 45}, "structure": {"cell": {"a": 3.562, "c": 10.648}, "sites": [["Ni", "1a", 0, 0, 0], ["Ni", "2e", 0, 0.5, 0.5], ["Ni", "2g", 0, 0, 0.3355], ["Ni", "4i", 0, 0.5, 0.1698], ["Ir", "1c", 0.5, 0.5, 0], ["Ge", "2h", 0.5, 0.5, 0.3361]], "relaxed_in": "r²SCAN", "starting_structure": "a calculated one from the Alexandria database"}, "ground_state": {"method": "r²SCAN", "program": "dft", "energy_above_hull_meV_per_atom": 43, "magnetic_order": "ferromagnetic"}, "notes_on_the_results": {"notes": ["The plasma frequency is 3.72 eV in the ab plane and 2.92 along c, with a root mean square of 3.48.", "The resistivity times λ is 11.0 × 10⁻¹⁶ Ω m² in the ab plane and 20.4 along c, with a harmonic mean of 13.0.", "The mean plasma frequency is 2.96 eV for the majority spin and 1.82 eV for the minority spin, which add in squares. In these sums the two spins have 0.21 and 0.65 states per eV and atom, with root-mean-square velocities of 4.29 and 1.48 × 10⁵ m/s. With one relaxation time, the current's spin polarisation is 45%, in favour of the majority spin."]}, "run_times": {"this_property": ["r²SCAN single point with band energies, 17 runs (12 atoms, 784 k-points, spin-polarised): from 32 s (bands at 60 k-points) to 1.8 min (bands at 320 k-points) on 16 vCPUs, summing to 17 min.", "BoltzTraP2, band interpolation and Boltzmann transport, 5 runs (12 atoms): from 7 s (23 bands, 60 irreducible k-points) to 47 s (24 bands, 2,356 irreducible k-points) on 4 vCPUs (AMD EPYC), summing to 87 s.", "Together these used 4.5 vCPU-hours."]}}